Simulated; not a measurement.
{"formula": "Li5Cr2N5", "space_group": "P-1", "property": "electric field gradients and quadrupole couplings", "method": {"name": "r²SCAN", "program": "dft", "known_error": "In our tests on 74 crystals, none a known magnet or with a U, 83 quadrupole couplings lay typically 10% from the measured ones, but small ones can be far off, and in four salts with nearly degenerate d orbitals Fe's Mössbauer splittings were mostly 1.6 to 3 times too large."}, "notes": ["The gradients are for atoms at rest. Vzz is the tensor's principal value of largest size. A coupling is the size of eQVzz/h, for the isotope's tabulated quadrupole moment Q (Stone, IAEA, INDC(NDS)-0833, 2021). A site's number counts its element's sites in the structure's order.", "The gradients are those of the magnetic state, whose order, uneven filling of the orbitals or slight distortion can give a site a gradient or an asymmetry that the structure's symmetry forbids. Where it makes a site's atoms differ, the largest is given. An NQR line leaves out the hyperfine field of that order, which would split it.", "The remaining notes are on the crystal's structure and ground state.", "r²SCAN can give a metal moments that are too large, or that the real one lacks, and can choose the wrong order."], "caution": "Some of these results are doubtful; see the notes after them.", "structure": {"cell": {"a": 4.887, "b": 6.223, "c": 8.167, "alpha": 94.33, "beta": 107.2, "gamma": 95.04}, "sites": [["Li", "1a", 0, 0, 0], ["Li", "1c", 0, 0.5, 0], ["Li", "2i", 0.2974, 0.0177, 0.5591], ["Li", "2i", 0.2979, 0.519, 0.5593], ["Li", "2i", 0.4915, 0.1002, 0.8776], ["Li", "2i", 0.4932, 0.5998, 0.8777], ["Cr", "2i", 0.0725, 0.2268, 0.2946], ["Cr", "2i", 0.0759, 0.7269, 0.2953], ["N", "2i", 0.0031, 0.2508, 0.5032], ["N", "2i", 0.2169, 0.3189, 0.8755], ["N", "2i", 0.2197, 0.8189, 0.8764], ["N", "2i", 0.2788, 0.9874, 0.2926], ["N", "2i", 0.2799, 0.4944, 0.2928]], "relaxed_in": "r²SCAN", "starting_structure": "a calculated one from the Alexandria database"}, "values": {"sites": {"Li1": {"Vzz_1e21_V_per_m2": -0.27, "asymmetry": 0.56, "isotope": "7Li", "quadrupole_coupling_size_MHz": 0.258, "highest_NQR_line_MHz": 0.136}, "Li2": {"Vzz_1e21_V_per_m2": -0.26, "asymmetry": 0.57, "isotope": "7Li", "quadrupole_coupling_size_MHz": 0.252, "highest_NQR_line_MHz": 0.133}, "Li3": {"Vzz_1e21_V_per_m2": -0.15, "asymmetry": 0.9, "isotope": "7Li", "quadrupole_coupling_size_MHz": 0.143, "highest_NQR_line_MHz": 0.08}, "Li4": {"Vzz_1e21_V_per_m2": -0.15, "asymmetry": 0.97, "isotope": "7Li", "quadrupole_coupling_size_MHz": 0.143, "highest_NQR_line_MHz": 0.082}, "Li5": {"Vzz_1e21_V_per_m2": -0.15, "asymmetry": 0.98, "isotope": "7Li", "quadrupole_coupling_size_MHz": 0.148, "highest_NQR_line_MHz": 0.085}, "Li6": {"Vzz_1e21_V_per_m2": -0.16, "asymmetry": 0.98, "isotope": "7Li", "quadrupole_coupling_size_MHz": 0.154, "highest_NQR_line_MHz": 0.088}, "Cr1": {"Vzz_1e21_V_per_m2": 3.01, "asymmetry": 0.37, "isotope": "53Cr", "quadrupole_coupling_size_MHz": 10.9, "highest_NQR_line_MHz": 5.58}, "Cr2": {"Vzz_1e21_V_per_m2": 4.05, "asymmetry": 0.35, "isotope": "53Cr", "quadrupole_coupling_size_MHz": 14.7, "highest_NQR_line_MHz": 7.48}, "N1": {"Vzz_1e21_V_per_m2": -2.1, "asymmetry": 0.32, "Vzz_axis": "at 56° to its shortest bond (to Cr)", "isotope": "14N", "quadrupole_coupling_size_MHz": 1.04, "highest_NQR_line_MHz": 0.862}, "N2": {"Vzz_1e21_V_per_m2": 1.84, "asymmetry": 0.51, "Vzz_axis": "at 77° to its shortest bond (to Cr)", "isotope": "14N", "quadrupole_coupling_size_MHz": 0.907, "highest_NQR_line_MHz": 0.796}, "N3": {"Vzz_1e21_V_per_m2": 1.64, "asymmetry": 0.97, "Vzz_axis": "at 78° to its shortest bond (to Cr)", "isotope": "14N", "quadrupole_coupling_size_MHz": 0.81, "highest_NQR_line_MHz": 0.804}, "N4": {"Vzz_1e21_V_per_m2": -0.64, "asymmetry": 0.22, "Vzz_axis": "at 82° to its shortest bond (to Cr)", "isotope": "14N", "quadrupole_coupling_size_MHz": 0.316, "highest_NQR_line_MHz": 0.255}, "N5": {"Vzz_1e21_V_per_m2": -0.67, "asymmetry": 0.5, "Vzz_axis": "at 80° to its shortest bond (to Cr)", "isotope": "14N", "quadrupole_coupling_size_MHz": 0.33, "highest_NQR_line_MHz": 0.289}}}, "ground_state": {"method": "r²SCAN", "program": "dft", "energy_above_hull_meV_per_atom": 78, "magnetic_order": "ferromagnetic", "kind_of_order_is_decided_in_this_method": false}, "notes_on_the_results": {"notes": ["By Löwdin's projections, N1's p orbital along the axis of Vzz holds 1.53 electrons, and the two across it 1.42 each on average; N2's p orbital along the axis of Vzz holds 1.41 electrons, and the two across it 1.44 each on average; N3's p orbital along the axis of Vzz holds 1.42 electrons, and the two across it 1.43 each on average. These counts move charge from anions to cations, so they compare only between sites with like neighbours, and to about 0.03 electron. In our tests an imbalance of under 0.2 electron followed the gradient poorly.", "At Li1, Li2, Li3, Li4, Li5, Li6, Cr1 and Cr2, a coarser mesh of k-points may change the gradient by up to a quarter, or by 0.04 × 10²¹ V/m² where it is small.", "Where the asymmetry is near 1, Vzz's sign and axis say little.", "The remaining notes are on the crystal's structure and ground state.", "The crystal's relaxation began in space group C2/m with 12 atoms in the primitive cell, and didn't keep that symmetry.", "The ground state's bands, in r²SCAN, touch or overlap only slightly, and that functional can close a real gap."]}, "run_times": {"this_property": ["r²SCAN single point with electric field gradients, 2 runs (48 atoms, spin-polarised): 4.3 min (135 k-points) and 6.2 min (264 k-points) on 16 vCPUs (Intel Xeon).", "r²SCAN single point (48 atoms, 200 k-points, spin-polarised): 6.2 min on 16 vCPUs (Intel Xeon).", "Together these used 4.5 vCPU-hours."]}}